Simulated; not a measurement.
{"material": "amorphous Ti₀.₅Zr₀.₅O₁.₄₅N₀.₃₆ on GaN", "family": "amorphous insulators on GaN and silicon carbide", "design": {"channel": "GaN", "host": "Zr", "guest": "Ti", "share": 0.5, "nitrogen": 0.2}, "what": "band alignment of amorphous Ti₀.₅Zr₀.₅O₁.₄₅N₀.₃₆ on GaN(0001)", "method": "The line-up is the mean of 10 stacks in r²SCAN, and the insulator's edges are the median of 6 vibrating cells in dielectric-dependent PBE0. All were quenched with the learned potential PET-MAD. The channel's edges are HSE06's, with spin–orbit coupling. The code is our DFT code, but for the channel's lattice and spin–orbit shift and the permittivity, which are VASP's. The interfaces are abrupt, with no interlayer. A stack has a gap if r²SCAN gives it over 0.3 eV at its one k-point. The others are averaged in, and the barriers are unsound if they are the majority. The optical permittivity is from r²SCAN in VASP.", "check_against_measurements": {"summary": "Barriers for holes were compared with 18 photoemission values from three groups, mostly of simple oxides on GaN. A change of insulator within one group's values was 0.63 eV off, against 1.03 eV for predicting no change, but among the metal oxides alone it was hardly better than predicting no change. Barriers for electrons failed the same check (1.6 eV off, no better than no change), and oxynitrides, the interface's own dipole and the other properties are unchecked.", "properties": {"barrier for holes": {"bar": "missed, with an error in a change of 0.63 eV, where 0.5 was allowed and predicting no change gives 1.03", "least_change_taken_as_resolved": "0.65 eV"}}, "failed": {"barrier for electrons": "an error in a change of 1.63 eV, against a bar of 0.50 and 1.60 for predicting no change"}}, "known_limit": "Against 12 measured cases on GaN and SiC, ten of this method's conduction edges were within about 0.8 eV, as often high as low. MgO's was about 3 eV too low, and that of an oxide of Al and Ti 1.5 eV too high. So a change in the barrier for electrons between insulators was no better than predicting none.", "caveats": ["By our own rule, a cell is partly crystallised if its cations' strongest Bragg peak is over half a perfect crystal's. Glassy ones have 0.15 to 0.4 of it, and some lie between.", "The hybrid's gaps of these glasses can miss those of real films by about 2 eV either way. Silica's is 9.9 eV against a measured 8.9 (Afanas'ev and Stesmans, 2000), and MgO's barriers on GaN are 2.3 eV for holes and 0.1 for electrons, against a measured 1.2 and 2.8 (Supardan and colleagues, 2019)."], "against_photoemission": "This very pair wasn't compared. In the check's TiO₂ on GaN, the insulator's conduction edge over the channel's valence edge is 0.53 eV above one group's measured value, and the barrier for holes is 0.34 eV above one group's measured value. In the check's ZrO₂ on GaN, the insulator's conduction edge over the channel's valence edge is 0.32 eV below one group's measured value, and the barrier for holes is 0.75 eV above one group's measured value. Nitrogen moves the valence edge, and this design may miss by another amount.", "percent_of_stacks_with_a_gap": 100.0, "channel_gap_ev": 3.154, "values": {"electron_barrier_ev": 0.768, "hole_barrier_ev": -0.105, "insulator_gap_ev": 3.816, "density_g_cm3": 4.652, "optical_permittivity": 5.665}, "standard_errors_of_sampling": {"electron_barrier_ev": 0.104, "hole_barrier_ev": 0.102, "insulator_gap_ev": 0.112, "density_g_cm3": 0.022, "optical_permittivity": 0.091}, "partly_crystallised_but_counted_with_the_rest": {"stacks": "0 of 10", "cells_of_the_glass": "0 of 6"}, "definitions": "The barrier for holes is the channel's valence edge less the insulator's, and that for electrons is the insulator's conduction edge less the channel's. By our own rule, the glass's valence edge passes over one filled level for every 20 anions, which in oxides usually puts it 0.2 to 0.7 eV under the highest, and with nitrogen can put it further. Its conduction edge passes over up to as many empty levels that are spread over fewer than ten atoms.", "run_times": ["r²SCAN and HSE06 on the channel's crystal in our DFT code (4 atoms): 11 s on 16 vCPUs (Intel Xeon).", "melt, quench and vibrations of the glass with PET-MAD, 6 runs (107 atoms): 2,692 to 2,924 s each on 4 vCPUs (AMD EPYC).", "r²SCAN relaxation of the glass in our DFT code, 6 runs (107 atoms): 212 to 533 s each on 16 vCPUs (AMD EPYC, Intel Xeon).", "levels of the glass in our DFT code, once with HSE06 and twice with dielectric-dependent PBE0, 6 runs (107 atoms): 325 to 610 s each on 16 vCPUs (AMD EPYC, Intel Xeon).", "melt and quench of the insulator on the channel with PET-MAD, 10 runs (289 atoms): 1,182 to 1,718 s each on 16 vCPUs (AMD EPYC).", "r²SCAN relaxation of the stack in our DFT code, 10 runs (379 atoms): 376 to 1,100 s each on 16 vCPUs (AMD EPYC, Intel Xeon)."]}